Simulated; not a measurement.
{"formula": "Sr2V(PO4)3", "space_group": "C2/c", "property": "electric field gradients and quadrupole couplings", "method": {"name": "r²SCAN", "program": "dft", "known_error": "In our tests on 74 crystals, 83 quadrupole couplings of various elements lay typically 10% from the measured ones, and within 25% four times in five, though small ones can be far off."}, "notes": ["The gradients are for atoms at rest. Vzz is the tensor's principal value of largest size. A coupling is the size of eQVzz/h, for the isotope's tabulated quadrupole moment Q (Stone, IAEA, INDC(NDS)-0833, 2021). A site's number counts its element's sites in the structure's order.", "The remaining notes are on the crystal's structure and ground state.", "The gap in r²SCAN is typically 20 to 30% too narrow, by our tests."], "structure": {"cell": {"a": 10.879, "b": 12.17, "c": 8.994, "beta": 127.13}, "sites": [["Sr", "8f", 0.1422, 0.2957, 0.1768], ["V", "4a", 0, 0, 0], ["P", "4e", 0, 0.7984, 0.25], ["P", "8f", 0.2413, 0.4401, 0.554], ["O", "8f", 0.0296, 0.1206, 0.9061], ["O", "8f", 0.1186, 0.0763, 0.2323], ["O", "8f", 0.1395, 0.2656, 0.8113], ["O", "8f", 0.143, 0.3364, 0.4808], ["O", "8f", 0.1622, 0.4548, 0.0303], ["O", "8f", 0.1801, 0.0626, 0.549]], "relaxed_in": "r²SCAN", "starting_structure": "a calculated one from the Alexandria database"}, "values": {"sites": {"Sr": {"Vzz_1e21_V_per_m2": 6.74, "asymmetry": 0.69, "isotope": "87Sr", "quadrupole_coupling_size_MHz": 49.7, "highest_NQR_line_MHz": 7.95}, "V": {"Vzz_1e21_V_per_m2": 4.08, "asymmetry": 0.79, "Vzz_axis": "towards a neighbouring O", "isotope": "51V", "quadrupole_coupling_size_MHz": 5.13, "highest_NQR_line_MHz": 1.03}, "P1": {"Vzz_1e21_V_per_m2": -6.93, "asymmetry": 0.66}, "P2": {"Vzz_1e21_V_per_m2": -5.45, "asymmetry": 0.66}, "O1": {"Vzz_1e21_V_per_m2": 8.33, "asymmetry": 0.19, "isotope": "17O", "quadrupole_coupling_size_MHz": 5.15, "highest_NQR_line_MHz": 1.53}, "O2": {"Vzz_1e21_V_per_m2": 9.35, "asymmetry": 0.22, "isotope": "17O", "quadrupole_coupling_size_MHz": 5.79, "highest_NQR_line_MHz": 1.72}, "O3": {"Vzz_1e21_V_per_m2": 7.05, "asymmetry": 0.33, "isotope": "17O", "quadrupole_coupling_size_MHz": 4.37, "highest_NQR_line_MHz": 1.28}, "O4": {"Vzz_1e21_V_per_m2": 8.26, "asymmetry": 0.34, "isotope": "17O", "quadrupole_coupling_size_MHz": 5.11, "highest_NQR_line_MHz": 1.5}, "O5": {"Vzz_1e21_V_per_m2": 7.48, "asymmetry": 0.12, "isotope": "17O", "quadrupole_coupling_size_MHz": 4.63, "highest_NQR_line_MHz": 1.39}, "O6": {"Vzz_1e21_V_per_m2": 9.04, "asymmetry": 0.31, "isotope": "17O", "quadrupole_coupling_size_MHz": 5.6, "highest_NQR_line_MHz": 1.65}}}, "ground_state": {"method": "r²SCAN", "program": "dft", "energy_above_hull_meV_per_atom": 100, "magnetic_order": "none"}, "notes_on_the_results": {"notes": ["By Löwdin's projections, V's d orbitals hold 3.07 electrons, and dxy + dx²−y² − (dxz + dyz)/2 − dz² is +0.09, with z along the axis of Vzz. These counts move charge from anions to cations, so they compare only between sites with like neighbours, and to about 0.03 electron. A positive imbalance makes Vzz more positive, but uneven p orbitals, which aren't counted, often outweigh it."]}, "run_times": {"this_property": ["r²SCAN single point with electric field gradients (36 atoms, 84 k-points): 18 s on 16 vCPUs (AMD EPYC).", "r²SCAN single point (36 atoms, 84 k-points): 24 s on 16 vCPUs (AMD EPYC).", "Together these used 11 vCPU-minutes."]}}